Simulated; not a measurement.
{"formula": "ZnGeP2", "space_group": "I-42d", "property": "doping limits", "method": {"name": "r²SCAN supercells of the charged native defects, at one k-point, corrected for their size, and set against HSE06's band edges", "program": "VASP 6.6.1, with our DFT code for the band edges and the permittivity, and pydefect 0.10.1 for the correction", "known_error": "Where two crystals' limits differed by 0.75 eV or more, the one with the lower value had reached the higher measured carrier density in 26 of 26 p-type pairs, mostly against three oxides, and 36 of 47 n-type ones, and in wide gaps the limits can be too hopeful by 0.7 eV or more."}, "notes": ["The limits are from vacancies of Zn, Ge and P; interstitial Zn, Ge and P; the antisites P on Zn, P on Ge, Zn on P, Ge on Zn, Zn on Ge and Ge on P. Net charges are in brackets, with any spin. With its electrons paired, each is taken at its usual charges, or, if it has none, at growing charges of both signs, up to one that is too great for it, and beyond 4 only as far as its ions' full charges lead. Unpaired electrons are tried where one of those states has a level for them. A listed state needn't be the defect's stable one anywhere in the gap, and at a high charge may include carriers that the host traps beside it. The supercell has 48 atoms, and its images lie 10.1 Å apart. There, at one mean-value k-point, away from Γ, VASP relaxed 66 defect structures with PBEsol, and then, with r²SCAN, each defect's best at each charge that it held. A relaxation stops, often at its first step in the second functional, once it is predicted to gain under 4 meV more in the first or 8 meV in the second, and that gain is counted. One that runs out of steps may have up to 50 meV left. The size correction (after Kumagai and Oba) uses a static permittivity of 12.1 to 12.4 by axis.", "A limit is the Fermi level at which the first of these native defects costs nothing, and says nothing of whether a dopant dissolves or is shallow.", "The remaining notes are on the crystal's structure and ground state.", "The gap in r²SCAN is typically 20 to 30% too narrow, by our tests."], "caution": "The crystal's structure or ground state is in some doubt; see the notes after the results.", "structure": {"cell": {"a": 5.447, "c": 10.73}, "sites": [["Zn", "4a", 0, 0, 0], ["Ge", "4b", 0, 0, 0.5], ["P", "8d", 0.2542, 0.25, 0.125]], "relaxed_in": "r²SCAN", "starting_structure": "a measured one from the Crystallography Open Database"}, "values": {"host_band_gap_eV": 1.89, "p_type_limit_above_valence_band_eV": -0.15, "n_type_limit_below_conduction_band_eV": 0.23, "growth_for_these_limits": "the best for each doping"}, "ground_state": {"method": "r²SCAN", "program": "our DFT code", "energy_above_hull_meV_per_atom": 0, "magnetic_order": "none"}, "notes_on_the_results": {"notes": ["Aligned by the mean electrostatic potential, HSE06's valence-band top lies 0.29 eV below r²SCAN's, and its conduction-band bottom 0.16 eV above r²SCAN's, whose gap is 1.45 eV with the supercell's settings. The chemical potentials are bounded by the crystal's competing phases, calculated in our DFT code with r²SCAN at 0 K. Any lower form of its own formula is ignored.", "p-type limit: −0.15 eV, counted from the valence-band top into the gap, and so inside the band. Only with the Fermi level there would Ge on Zn (2+) cost nothing. By HSE06's edges that is too near the edge to tell whether p-type doping is hindered. This is in the growth that favours p-type doping most, with chemical potentials, counted from the elements at 0 K, of −0.19 eV for Zn, −0.17 eV for Ge and −0.40 eV for P, in equilibrium with solid ZnP₂ from the Materials Project and solid Zn₃P₂ from the Materials Project.", "In that growth, with the Fermi level at the valence-band top, the formation energies, in the order in which the donors would pin it, are 0.30 eV for Ge on Zn (2+), 0.31 eV for P on Ge (+), 1.08 eV for interstitial Zn (2+), 1.94 eV for P on Zn (3+), 2.42 eV for Zn on P (3+), 1.71 eV for Zn on P (2+, spin 1/2), 2.05 eV for P on Zn (2+, spin 1/2), 3.77 eV for interstitial P (3+), 1.28 eV for Zn on P (+), 2.74 eV for interstitial Ge (2+), 1.39 eV for Ge on Zn (+, spin 1/2), 1.44 eV for the P vacancy (+), 3.13 eV for interstitial P (2+, spin 1/2), 2.00 eV for interstitial Zn (+, spin 1/2), 2.54 eV for P on Zn (+), 2.92 eV for interstitial P (+) and 3.82 eV for interstitial Ge (+, spin 1/2). Where a defect costs more at a greater charge, by these energies it never takes that charge with the Fermi level in the gap. Ge on Zn (2+) has 4 P at 2.36 Å, where Zn had 4 P at 2.36 Å.", "n-type limit: 0.23 eV, counted from the conduction-band bottom into the gap. With the Fermi level there, the Zn vacancy (2−) and Zn on Ge (2−) cost nothing. By HSE06's edges that is too near the edge to tell whether n-type doping is hindered. This is in the growth that favours n-type doping most, with chemical potentials, counted from the elements at 0 K, of −1.08 eV for Zn, 0.00 eV for Ge and −0.04 eV for P, in equilibrium with elemental Ge.", "In that growth, with the Fermi level at the conduction-band bottom, the formation energies, in the order in which the acceptors would pin it, are −0.45 eV for the Zn vacancy (2−), −0.45 eV for Zn on Ge (2−), 0.25 eV for Ge on P (−), 1.39 eV for the Ge vacancy (4−), 1.47 eV for the Ge vacancy (3−, spin 1/2), 1.70 eV for the P vacancy (3−), 2.58 eV for the P vacancy (4−, spin 1/2), 1.50 eV for the P vacancy (2−, spin 1/2), 0.97 eV for Zn on Ge (−, spin 1/2), 3.27 eV for Zn on P (3−), 3.48 eV for interstitial P (3−), 2.56 eV for Zn on P (2−, spin 1/2), 1.31 eV for the P vacancy (−), 3.18 eV for interstitial P (2−, spin 1/2), 2.55 eV for interstitial P (−) and 2.64 eV for Zn on P (−). Where a defect costs more at a greater charge, by these energies it never takes that charge with the Fermi level in the gap. Around the Zn vacancy (2−), its 4 nearest P (at first 2.36 Å away) move about 0.2 Å inwards.", "The P vacancy (3+), the P vacancy (2+), interstitial Ge (4+), interstitial Ge (3+), Zn on P (5+) and Zn on P (4+) are left out, since each doesn't hold that charge here, and takes electrons from the valence band or from distant atoms. Whether a defect holds a charge was tested only in PBEsol or r²SCAN, so a state that is left out might be held with the Fermi level between r²SCAN's band edge and HSE06's. The p-type limit lies beyond r²SCAN's own band edge, so such a state could pin the Fermi level sooner. A hole or an electron in a wide orbital that is made of a band's own states is taken to move with that band's edge from r²SCAN to HSE06. The formation energies above include that change, which is 0.57 eV for Zn on P (3+), 0.29 eV for Zn on P (2+, spin 1/2), 0.16 eV for the P vacancy (4−, spin 1/2), 0.31 eV for Zn on P (3−) and 0.29 eV for Zn on Ge (−, spin 1/2).", "The remaining notes are on the crystal's structure and ground state.", "Learned potentials relaxed some other structures of this formula and put them higher, and DFT didn't calculate them, so one may still be lower."]}, "run_times": {"this_property": ["Our DFT code, r²SCAN single point (8 atoms, 75 k-points): 3 s on 4 vCPUs (AMD EPYC).", "Our DFT code, HSE06 single point with band energies (8 atoms, 5×5×5 k-mesh, bands at 3 k-points): 34 s on 16 vCPUs (AMD EPYC).", "Our DFT code, r²SCAN single point with band energies (8 atoms, 147 k-points, bands at 4 k-points): 4 s on 4 vCPUs (AMD EPYC).", "Our DFT code, r²SCAN DFPT Γ-point phonons, permittivity and Born charges with their ground state (8 atoms, 5×5×5 k-mesh, 6×6×6 k-mesh for the field's response in a reduced basis): 2.2 min on 16 vCPUs (Intel Xeon).", "pydefect, finite-size charge corrections, 101 runs: 1 to 3 s each on 4 vCPUs, summing to 3.4 min.", "Its runs, timed or not, include those on the perfect crystal, and any on an element, but not those behind its hull of competing phases."]}}